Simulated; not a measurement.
{"property": "core-level binding energies and their shifts (XPS)", "surface": "α-cristobalite SiO₂(101) with 4.9 single silanols per nm²", "species": "What this step leaves on the surface.", "step": "Co-reactant's ligand exchange, on α-cristobalite SiO₂(101) with 4.9 single silanols per nm²: first RuCpEt(CO)₂ binds at O–H and loses Et as C₂H₆; and in this step H₂O replaces the grafted group's Cp with OH, releasing CpH", "equation": "O–Ru(C₅H₅)(CO)₂* + H₂O → O–Ru(OH)(CO)₂* + CpH", "notation": "A star marks what is bound to the surface. The atoms before a grafted atom count the surface's hydrogens that its ligands have taken, and it may be bonded to more. Cp is cyclopentadienyl, Et is ethyl and CO is carbonyl.", "molecules": ["RuCpEt(CO)₂, dicarbonyl(cyclopentadienyl)(ethyl)ruthenium", "H₂O, water", "CpH, cyclopentadiene"], "structure_from": "r²SCAN+rVV10 in our DFT code relaxed it, after a search with a learned potential. In that functional the step's energy is +1.51 eV, where a negative one is downhill. That doesn't show that the step occurs, and the product may have lower forms.", "slab": "The slab was cut from the bulk crystal, with two sheets of tetrahedra. Its lowest layers are held at the bulk's places, and their cut bonds are capped with H. Its top was annealed with the learned potential PET-MAD-S 1.6, and r²SCAN+rVV10 then chose among several forms. Here its cell has 67 O, 32 Si, 16 H, Ru and 2 C in all, on 1.63 nm², which makes 0.61 of the added species per nm².", "definition": "A binding energy is the energy that takes one electron out of that atom's core shell, with the other electrons relaxed and the nuclei held, as in the main line of an X-ray photoelectron spectrum (XPS). It counts from the clean face's vacuum level, with the substrate's own lines held where they are on the clean face, as spectra are aligned in practice. A measured spectrum counts from the sample's Fermi level, and so lies several eV lower, so it's the distances between the lines here, the substrate's included, that compare with one. A shift is this line less the other, so that a positive one is a higher binding energy. Its initial-state part is the change in the depth of the shell's Kohn–Sham level without a hole, and its final-state part is the rest, which is negative where the hole is better screened. Satellites, multiplets and vibrations are left out.", "method": "Plane-wave PAW DFT in VASP 6.6.1, in r²SCAN, HSE06 and PBEsol, all on that one structure, with a cutoff of 450 eV, real-space projectors, Gaussian smearing of 0.05 eV, the Γ point, and the Coulomb kernel cut off across the vacuum. The PAW files are O, Si_GW, H, Ru and C. Each energy is the difference of two self-consistent total energies, with and without the hole (ΔSCF). The hole is spherical and has no spin, and the rest of the core is frozen. The runs have no spin. The electron leaves the slab. Our own classical correction turns the thin slab, with a hole in every cell, into a thick solid with one hole. It treats the hole as a charge in a layered dielectric (after Komsa and Pasquarello, Phys. Rev. Lett. 110, 095505, 2013), whose permittivity is the slab's own answer to a field in r²SCAN. With a hole the bands' fillings are held, with few or no empty bands, so VASP's warnings of too few bands and of their order are expected. The energy is minimised until a step gains under 3 meV, or for at most 16 steps (twice, if those still gain over 30), in PBEsol from the ground state's orbitals, and then in each other functional from the last one's. That aims at the state which grows out of the ground state, though where the hole pulls an empty level down, electrons can drift into it. Charges are Bader's, from critic2, and count the hole's own. They're only a rough guide to a shift, since a hole makes its atom's basin swell, and the border between two atoms of one element moves easily. So a species' gain of Bader electrons overstates what the hole draws from the slab, most of all where its atom is bonded to the surface. A bond here is a distance within about 0.4 Å of the sum of two covalent radii.", "scale": "The calculation gives only differences, so each functional is made to match one measured line of each element, which no shift depends on: Ru 3d5/2 at 280 eV from the Fermi level in ruthenium (as given by the X-Ray Data Booklet), with HSE06 made to match r²SCAN on RuCp2 gas instead; O 1s at 539.9 eV in H2O gas (as given by Ozaki et al., 2016); C 1s at 290.84 eV in CH4 gas (as given by Wang and Chong, 2025); Si 2p3/2 at 107.1 eV in SiH4 gas (our estimate from the 107.3 eV that Ozaki et al., 2016 give for Si 2p, which we take for the doublet's centre). ", "known_errors": "Our lab check was on OH, water and small molecules on oxides, half of them on TiO₂. r²SCAN missed 14 measured shifts between two lines of one element in one sample by 0.30 eV on average, or 11% of their mean size (HSE06 by 0.31 eV and PBEsol by 0.29 eV), and by 1.1 at most, and had the right sign in 14 of the 14 of 0.2 eV or more. It missed 4 distances between lines of unlike elements by 0.34 eV on average, or 0.16% (HSE06 by 0.26 eV and PBEsol by 0.53 eV), and by 0.5 at most. That met our own marks. It had no case like this one, with such a species on this sort of substrate, so these values' errors may be larger. A transition metal's own line in a compound is less sure: r²SCAN missed 6 measured shifts of Ti, Cr, Fe and Co between gases by 0.45 eV on average, or 18% (HSE06 by 0.30 eV). The scale of Ru is set in a metallic crystal, and carries over to other materials less well. On such scales r²SCAN's binding energies of gases were off from measurements by -0.1 to +0.1 eV for Sn, -1.2 to -0.3 eV for Ti, -1.1 to -0.3 eV for Cr, +0.3 to +0.4 eV for Fe and +0.2 to +0.9 eV for Co (at most 0.3%), and no other element was tested. A distance between such a line and another element's has that error too, and shifts between like compounds should be surer. On the molecules by which we chose the PAW files, r²SCAN's shifts differed on average from those of all-electron PySCF, whose whole core relaxes, by 0.34 eV for Ru (5%; 3 molecules; 0.07 eV in the final-state part alone), 0.03 eV for O (2%; 8 molecules; 0.05 eV in the final-state part alone), 0.05 eV for C (1%; 10 molecules; 0.03 eV in the final-state part alone) and 0.18 eV for Si (7%; 6 molecules; 0.11 eV in the final-state part alone). In tests on a few insulators and semiconductors, a line moved by 0.03 eV on average and 0.16 at most with the holes twice as far apart, at the same coverage (21 holes, in PBEsol); by 0.03 eV on average and 0.10 at most with a thicker slab (9 holes, in PBEsol); by 0.01 eV on average and 0.08 at most with a finer k-mesh (15 holes, in PBEsol); by 0.03 eV on average and 0.13 at most with a cutoff of 600 eV and exact projectors (9 holes, in r²SCAN). Between our thin slabs of one compound, the distance of the substrate's own lines from each other varies by up to about 0.4 eV (0.7 in SrTiO₃). No shift of a surface species from a free molecule was checked against measurements, and such a one also has the error of the face's vacuum level. The lines are for this coverage, and include the field of the species in the other cells. In three PBEsol tests outside metals, a quarter of the coverage moved a line by 0.14 to 0.37 eV, or 14 to 27% of the species' change to the vacuum level. A line also depends on its structure: bonds 0.02 Å shorter moved one molecule's Hf 4f by 0.22 eV.", "substrate": {"about": "Its own lines are of a hole on one atom near the clean slab's middle, which is only 4 Å under its outermost atoms, moved by their initial-state shifts to the mean of that element's atoms there.", "binding_energy_eV": {"Si 2p3/2": {"r²SCAN": 108.64, "HSE06": 108.69, "PBEsol": 108.4}, "O 1s": {"r²SCAN": 537.97, "HSE06": 537.95, "PBEsol": 537.94}}, "electronic_permittivity_in_the_slab's_middle_in_r²SCAN": 2.2, "change_of_the_vacuum_level_from_the_clean_face's_in_r²SCAN_eV": -0.32}, "lines": [{"line": "Ru 3d5/2", "atom": "Ru1", "which_is": "Ru in C2HO3Ru, bonded to 2 C and O, and to 2 O of the surface", "atoms_like_it_with_itself": 1, "bond_lengths_ang": {"C": [1.79, 1.83], "O": [2.04], "surface O": [2.03, 2.25]}, "height_over_the_clean_face's_outermost_heavy_atom_ang": 0.6, "binding_energy_eV": {"r²SCAN": 289.47, "HSE06": 289.59, "PBEsol": 289.05}, "shifts": [{"from": "free RuCpEt(CO)2's Ru bonded to 8 C", "eV": {"r²SCAN": 2.2, "HSE06": 2.4, "PBEsol": 1.97}, "initial-state_part_in_r²SCAN_eV": 2.24, "final-state_part_in_r²SCAN_eV": -0.04}], "in_r²SCAN": {"bader_charge_without_and_with_the_hole_e": [1.21, 0.95], "species'_gain_of_bader_electrons_with_the_hole": 0.41, "correction_for_the_hole's_images_already_included_eV": 2.15}}, {"line": "O 1s", "atom": "O2", "which_is": "O in C2HO3Ru, bonded to H and Ru", "atoms_like_it_with_itself": 1, "bond_lengths_ang": {"H": [0.96], "Ru": [2.04]}, "hydrogen_bonds": ["accepted from O, 1.50 Å from the H"], "height_over_the_clean_face's_outermost_heavy_atom_ang": 1.4, "binding_energy_eV": {"r²SCAN": 537.72, "HSE06": 537.68, "PBEsol": 537.83}, "shifts": [{"from": "the substrate's own line", "eV": {"r²SCAN": -0.25, "HSE06": -0.27, "PBEsol": -0.11}, "initial-state_part_in_r²SCAN_eV": 0.21, "final-state_part_in_r²SCAN_eV": -0.46}, {"from": "free H2O's O bonded to 2 H", "eV": {"r²SCAN": -2.18, "HSE06": -2.22, "PBEsol": -2.07}, "initial-state_part_in_r²SCAN_eV": 0.8, "final-state_part_in_r²SCAN_eV": -2.98}], "in_r²SCAN": {"bader_charge_without_and_with_the_hole_e": [-1.19, -0.77], "species'_gain_of_bader_electrons_with_the_hole": 0.26, "correction_for_the_hole's_images_already_included_eV": 2.16}}, {"line": "C 1s", "atom": "C3", "which_is": "C in C2HO3Ru, bonded to O and Ru", "atoms_like_it_with_itself": 2, "bond_lengths_ang": {"O": [1.14], "Ru": [1.83]}, "height_over_the_clean_face's_outermost_heavy_atom_ang": 1.2, "doubt": "Its energy was slow to settle, probably as electrons drifted into a level that the hole pulls down. So every functional's value may include some or all of that transfer, and a measured line may be split, or lie higher. ", "binding_energy_eV": {"r²SCAN": 294.04, "HSE06": 294.64, "PBEsol": 293.86}, "shifts": [{"from": "free RuCpEt(CO)2's C bonded to O and Ru", "eV": {"r²SCAN": 1.35, "HSE06": 1.52, "PBEsol": 1.18}, "initial-state_part_in_r²SCAN_eV": 1.58, "final-state_part_in_r²SCAN_eV": -0.23}], "in_r²SCAN": {"bader_charge_without_and_with_the_hole_e": [1.06, 0.47], "species'_gain_of_bader_electrons_with_the_hole": 0.3, "range_of_the_like_atoms'_initial-state_shifts_from_this_one_eV": [0.0, 0.28], "correction_for_the_hole's_images_already_included_eV": 2.14}}, {"line": "O 1s", "atom": "O4", "which_is": "O in C2HO3Ru, bonded to C", "atoms_like_it_with_itself": 2, "bond_lengths_ang": {"C": [1.14]}, "height_over_the_clean_face's_outermost_heavy_atom_ang": 1.6, "binding_energy_eV": {"r²SCAN": 540.05, "HSE06": 540.3, "PBEsol": 539.92}, "shifts": [{"from": "the substrate's own line", "eV": {"r²SCAN": 2.08, "HSE06": 2.35, "PBEsol": 1.98}, "initial-state_part_in_r²SCAN_eV": 2.47, "final-state_part_in_r²SCAN_eV": -0.39}, {"from": "free RuCpEt(CO)2's O bonded to C", "eV": {"r²SCAN": 1.27, "HSE06": 1.44, "PBEsol": 1.12}, "initial-state_part_in_r²SCAN_eV": 1.6, "final-state_part_in_r²SCAN_eV": -0.33}], "in_r²SCAN": {"bader_charge_without_and_with_the_hole_e": [-1.1, -0.64], "species'_gain_of_bader_electrons_with_the_hole": 0.26, "range_of_the_like_atoms'_initial-state_shifts_from_this_one_eV": [0.0, 0.18], "correction_for_the_hole's_images_already_included_eV": 2.16}}, {"line": "O 1s", "atom": "O5", "which_is": "surface O bonded to H and Si, and to Ru of the species", "atoms_like_it_with_itself": 1, "bond_lengths_ang": {"H": [0.97], "Si": [1.68], "species Ru": [2.25]}, "height_over_the_clean_face's_outermost_heavy_atom_ang": 0.0, "binding_energy_eV": {"r²SCAN": 539.55, "HSE06": 539.54, "PBEsol": 539.49}, "shifts": [{"from": "the substrate's own line", "eV": {"r²SCAN": 1.57, "HSE06": 1.59, "PBEsol": 1.55}, "initial-state_part_in_r²SCAN_eV": 1.5, "final-state_part_in_r²SCAN_eV": 0.07}], "in_r²SCAN": {"bader_charge_without_and_with_the_hole_e": [-1.4, -0.87], "correction_for_the_hole's_images_already_included_eV": 2.05}}, {"line": "O 1s", "atom": "O6", "which_is": "surface O bonded to Si, and to Ru of the species", "atoms_like_it_with_itself": 1, "bond_lengths_ang": {"Si": [1.6], "species Ru": [2.03]}, "height_over_the_clean_face's_outermost_heavy_atom_ang": -0.5, "binding_energy_eV": {"r²SCAN": 536.35, "HSE06": 536.31, "PBEsol": 536.48}, "shifts": [{"from": "the substrate's own line", "eV": {"r²SCAN": -1.62, "HSE06": -1.64, "PBEsol": -1.47}, "initial-state_part_in_r²SCAN_eV": -0.75, "final-state_part_in_r²SCAN_eV": -0.87}], "in_r²SCAN": {"bader_charge_without_and_with_the_hole_e": [-1.41, -0.83], "correction_for_the_hole's_images_already_included_eV": 2.03}}], "agreement_of_the_functionals": {"shifts_whose_sign_they_agree_on": 8, "shifts_whose_sign_they_disagree_on": 0, "their_mean_span": "0.25 eV, or 16% of the shifts' mean size"}, "clean_face's_top_atoms'_binding_energies_in_r²SCAN_eV": ["O bonded to H and Si, 0.3 Å deep: 538.52", "O bonded to 2 Si, 1.3 Å deep: 538.13", "O bonded to 2 Si, 1.9 Å deep: 538.04", "O bonded to 2 Si, 2.9 Å deep: 537.98"], "structure": {"about": "In Å, with z along the outward normal. The atoms with lines are numbered, and the rest of the species and the slab's nearest atoms follow.", "cell_ang": [[12.857, 0.0, 0.0], [-2.052, 12.692, 0.0], [0.0, 0.0, 22.0]], "atoms": ["Ru1 0.00 0.00 0.00", "O2 -1.22 1.42 0.81", "C3 -0.92 -1.48 0.56", "O4 -1.49 -2.39 0.95", "O5 0.88 1.99 -0.59", "O6 1.37 -1.02 -1.11", "C 1.01 -0.17 1.47", "O 1.66 -0.29 2.41", "H -1.63 1.19 1.64", "H 0.35 2.49 0.04", "H -2.19 1.87 -0.24", "Si 1.15 -1.90 -2.43", "Si 1.18 2.75 -2.05", "H 3.66 -1.01 -0.35", "O -2.69 2.20 -1.06", "O 1.81 -1.02 -3.64", "O 1.34 1.55 -3.10", "O -0.13 3.63 -2.37", "O 1.88 -3.34 -2.37", "O -0.41 -2.21 -2.75", "O 2.47 3.71 -1.95", "O -1.76 -0.06 -2.21", "Si 2.47 0.45 -3.51", "O 3.65 0.56 -2.42", "O -2.89 -2.43 -1.89", "O 4.61 -1.00 -0.53", "H -2.77 4.24 -0.62", "Si -1.89 -1.60 -2.83", "Si -2.68 1.30 -2.40", "O -4.28 -4.04 -0.43"]}, "run_times": ["the ground state of a slab in VASP, in PBEsol and then r²SCAN and then HSE06, with its answer to a field (118 atoms): 1,282 s on 16 vCPUs (AMD EPYC).", "a core hole of a slab in VASP, in PBEsol and then r²SCAN and then HSE06, 6 runs (118 atoms): 723 to 1,241 s each on 16 vCPUs (AMD EPYC, Intel Xeon)."]}